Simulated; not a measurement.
{"formula": "Zr2InSb2", "space_group": "P4/mbm", "property": "electric field gradients and quadrupole couplings", "method": {"name": "r²SCAN", "program": "dft", "known_error": "In our tests on 74 crystals, 83 quadrupole couplings of various elements lay typically 10% from the measured ones, and within 25% four times in five, though small ones can be far off."}, "notes": ["The gradients are for atoms at rest. Vzz is the tensor's principal value of largest size. A coupling is the size of eQVzz/h, for the isotope's tabulated quadrupole moment Q (Stone, IAEA, INDC(NDS)-0833, 2021).", "Spin–orbit coupling is left out, which can move the gradients at and beside In and Sb. In our tests it moved some heavy elements' by next to nothing, and Bi's in Bi₂Se₃ by over half."], "caution": "Some of these results are doubtful; see the notes after them.", "structure": {"cell": {"a": 7.879, "c": 3.863}, "sites": [["Zr", "4g", 0.1469, 0.6469, 0], ["In", "2a", 0, 0, 0], ["Sb", "4h", 0.3498, 0.8498, 0.5]], "relaxed_in": "r²SCAN", "starting_structure": "a calculated one from the Alexandria database"}, "values": {"sites": {"Zr": {"Vzz_1e21_V_per_m2": 4.16, "asymmetry": 0.98, "isotope": "91Zr", "quadrupole_coupling_size_MHz": 17.7, "highest_NQR_line_MHz": 4.7}, "In": {"Vzz_1e21_V_per_m2": 32.9, "asymmetry": 0.0, "isotope": "115In", "quadrupole_coupling_size_MHz": 615, "highest_NQR_line_MHz": 102}, "Sb": {"Vzz_1e21_V_per_m2": 9.94, "asymmetry": 0.13, "Vzz_axis": "at right angles to c", "isotope": "121Sb", "quadrupole_coupling_size_MHz": 130, "highest_NQR_line_MHz": 39.0}}}, "ground_state": {"method": "r²SCAN", "program": "dft", "energy_above_hull_meV_per_atom": 105, "magnetic_order": "none"}, "notes_on_the_results": {"notes": ["Among the atoms of Sb, Vzz lies along 2 different directions.", "By Löwdin's projections, Sb's p orbital along the axis of Vzz holds 1.15 electrons, and the two across it 1.21 each on average. These counts move charge from anions to cations, so they compare only between sites with like neighbours, and to about 0.03 electron. In our tests an imbalance of under 0.2 electron followed the gradient poorly.", "At Zr and In, a coarser mesh of k-points may change the gradient by up to a quarter, or by 0.04 × 10²¹ V/m² where it is small.", "Where the asymmetry is near 1, Vzz's sign and axis say little."]}, "run_times": {"this_property": ["r²SCAN single point with electric field gradients, 2 runs (10 atoms): 12 s (792 k-points) and 22 s (1,664 k-points) on 16 vCPUs (Intel Xeon).", "r²SCAN single point (10 atoms, 400 k-points): 54 s on 4 vCPUs (Intel Xeon).", "Together these used 13 vCPU-minutes."]}}